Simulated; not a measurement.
{"film": "Ru", "face": "Ru(0001)", "precursor": "[RuCl2(CO)3]2", "co_reactants": ["Si2H6"], "about": "A calculated cycle of thermal atomic layer deposition (ALD), in growth on one face of the film itself, so it says nothing of nucleation on another material. Its values are calculated, and use a measurement only where they say so. The precursor and the process may never have been tried, and volatility wasn't calculated. * marks an adsorbed species, (g) a gas and (s) a solid. Formulas show which atoms are joined, and no multiple bonds.", "caveat": "In rev-vdW-DF2's tests of this slab with Cl, CO and an adatom, a finer k-mesh than the energies' moved an energy of adsorption by up to 0.01 eV (0.5%), a wider cell (where the site was the same) by 0.01 eV (0.6%), and more held layers by 0.07 eV (3.3%), where the percentages are of those energies' mean size.", "series": ["Thermal ALD on Ru(0001) with Si2H6, in which the metal's precursor changes", "Thermal ALD on Ru(0001) from [RuCl2(CO)3]2, in which the co-reactant changes", "Thermal ALD from [RuCl2(CO)3]2 and Si2H6, in which the film or its face changes"], "conditions": "[RuCl2(CO)3]2 at 10 Pa for 2 s, then Si2H6 at 100 Pa for 10 s, each followed by 5 s in vacuum. Single RuCl2(CO)3 units are in equilibrium with larger molecules, which are taken to land as such units with no barrier.", "method": {"slab": "The slab was cut from the crystal at rev-vdW-DF2's lattice (a = 2.711, c = 4.276 Å), and is 6.4 Å thick, with its lowest 50% of atoms held.", "dft": "Plane-wave PAW DFT in our DFT code. Each adsorbed fragment and each step was calculated alone on a slab about 11 to 14 Å wide. Learned potentials proposed poses and paths, and rev-vdW-DF2 gave the structures and the adsorbates' harmonic vibrations. r²SCAN+rVV10, optB88-vdW and RPBE are single points on those. optB88-vdW is close kin to rev-vdW-DF2, so their agreement shows little. RPBE has no dispersion, and can leave a molecule unbound on those structures, which acts as a false barrier to its landing, so its kinetics means little for bulky precursors.", "network": "The steps were listed by rule: the loss of each ligand, the scissions of small fragments, chosen transfers of H and of ligands, and the ways to volatile products. A step outside that list may be faster. A metal complex or silane that any of our cycles doses is taken only in the pose in which it lands, even where a step makes it on the face. Some have a form that is lower by 0.2 to about 2 eV, so such a step can be far too slow. No step here joins C* to C2*, which can matter. ", "rates": "Harmonic transition-state theory, on the adsorbates' own modes less a saddle's lowest, with those under 50 cm⁻¹ raised to that, and ideal gases with their full entropy. There's no tunnelling, and equivalent paths count once. Diffusion and a molecule's landing in its adsorbed state are assumed to have no barrier. An atom joins or leaves a solid, with no barrier, as a bare adatom. On a flat face a lone one usually lies well above the solid, so the last ligand may leave more easily at a real step or island. A metal atom can also do so with one of the face's O, as at a kink, and in a further run with one halogen. Either can give etching, which may or may not be real. Where DFT's layers of a compound film's own elements, or of Al or Zn, gather into islands, atoms also pass straight between those and the solids, which can speed etching as well as growth, though a step's values are a lone adatom's. Other atoms first have to leave theirs.", "simulation": "Our own mean-field rate equations, with 15 sites a nm² and nothing fitted to measurements, ran from the clean face for up to 100 cycles. Residues can go on building up for thousands, so even a growth that isn't marked as still changing may later fall, or stop. By-products never return, one with a metal, Si or B but no C or H leaves no faster than its vapour pressure in that functional allows (where it isn't also a reactant, and the calculated solids and 100 Pa of O2 can make it up; RPBE's is often many powers of ten above the others', and can give false etching), and the face keeps its structure. In a cycle, residues stay on top and block the face, and a solid that their chemical potentials favour is only noted. The precursor was also run by itself, on the steps that all its cycles on this face share, and once more with its metal's carbides, nitrides, oxides and phosphides free to grow and one atomic layer of the film within reach. Any carbon of its own can also become graphite, with no barrier, in a third such run, and in no other. In those three its own O, and its N except on a nitride, are crowded as its other fragments are. No other solid has a surface of its own, so the model can miss the growth of an oxide that ends a real window. The cycles ended sooner only where they repeated exactly, or were very slow to integrate. Any others are marked as still changing if their deposit varied by over 5% plus 0.005 atoms a nm² in the last 30, unless they swing. A swing's mean can depend on the time steps. Si or B that nothing takes up stays adsorbed, so its dose limits itself by assumption. Bare foreign adatoms that are under 1e-20 a site name no solid, unless the face also holds islands of them, or bare carbon chains. A gas whose solids weren't calculated is assumed to have another halide's vapour pressure: RuCl3 takes RuI3's. In rev-vdW-DF2 at 300 °C, 37 pairs of one metal's like chlorides, bromides and iodides, of which at least one was under 100 Pa, differed by a mean 0.8 powers of ten (6% of the free energy of vaporisation), and Mo's and Rh's fluorides by up to 4.", "crowding": "A fragment's binding weakens as in DFT's layers of it, or of one with the same two or more atoms other than H, and steeply beyond the densest, which a small cell can make too sharp for a large ligand. Any other, and NH3, is raised by the layer's spreading pressure times its van der Waals footprint, and if it's volatile by at most its binding. Any attraction in DFT's layers is left out, unless single atoms gather into islands. A gas with a calculated vapour pressure counts as volatile above 1e-4 Pa, a sharp switch that can itself start or stop the growth. Only this cycle's own layers lend their curves, so another cycle on this face may crowd the same fragment differently. A molecule that may lie on top of the layer takes almost no room, so one that evaporates slowly can pile up past a layer. A metal complex's saddle is raised as its reactants are, and any other by the mean of its two sides. There are no hydrogen bonds between unlike species, so NH3 and H2O are hindered too much. In 5678 of our rev-vdW-DF2 calculations of a fragment or a saddle in a layer of another, made after this rule was chosen, the mean rise was 0.52 eV, and 0.80 eV by this rule, whose mean error was 0.50 eV (77% of the rises' mean size). 40% of those layers were of O, CO, Cl or F, and 75% on pure metals. A full layer can jam, since a step's products need their whole size in it, which can give a false lack of growth. Growth can be very sensitive to those sizes: making one residue 7% smaller cut one cycle's a hundredfold, and giving fragments that differ only in H their own sizes, in place of one, moved some onsets by over 200 K, in several functionals alike. The model also assumes that H crowds only H, that bare metal atoms crowd only each other, that a co-reactant's own O, N, halogen, Si, B, Al or Zn species crowd only each other (but for O beside a halide or oxide precursor), and that all the rest crowd each other. In DFT's layers those groups do crowd each other. The assumption stands in for a real layer's defects and for reactions on top of it, so the groups' amounts can add up to more than a real face holds. One further run has a single group."}, "checks_against_measurements": ["This model missed our pass mark against published processes (70% of each outcome right, and temperatures within 50 K, better than guessing their median and 75% in order). So did an earlier version, whose cases guided its changes. It ran at its own doses, on flat faces, and is fitted to no case, but wasn't built blind to any. Growth counted, self-limited or not, at any temperature that the paper tried, unless one foreign solid stayed favoured. The figures are rev-vdW-DF2's. Its new cases are too few for a pass. Of 6 processes that grew the metal, it grew it in 3, but all of those are just old cases with one more dose. In 6 that grew an oxide or a nitride, it grew no metal, but nothing else either. For 7 precursors, its temperatures of decomposition were a mean 219 K from the published ones (42% of the absolute temperature; +162 K with its sign), or 120 K (23%; +40 K) if their carbon can become graphite, against 85 K for guessing their median. Many of the published ones are only upper bounds, and one is disputed. On the old cases, which are no test of the changes, it grew the metal in 19 of the 24 that did (RPBE in 4, and rev-vdW-DF2 in 2 if every adsorbate crowds every other), and wrongly in 3 of the 11 that didn't. It was off by 78 K (16%; +58 K) in 18 lowest reported temperatures of growth, against 47 K for guessing, and by 267 K (50%; +255 K) in 8 of decomposition, or 126 K (24%; +37 K) with graphite, against 86 K. Temperatures outside 50 to 650 °C count as those ends, and without graphite 9 of the 15 precursors didn't decompose below 650 °C. Most of the processes that grew the metal burn the ligands of Ru, Rh or Ir, and none confirms the model's growth from a chloride, or of a silicide or an aluminide.", "Against the tabulated enthalpies of 26 whole reactions of 12 precursors (halides, carbonyls and RuO₄), for each molecule of precursor, the mean absolute error was 1.57 eV (47% of the mean size) in rev-vdW-DF2, 1.59 (47%) in r²SCAN+rVV10, 1.94 (57%) in optB88-vdW and 1.76 (52%) in RPBE. Every one was too far uphill in every method, so the methods' spread doesn't show this error. VASP repeated three of them in all but RPBE, and was a further 0.05 to 0.36 eV uphill (2% to 13% of the error). In rev-vdW-DF2, 93 differences between them of over 0.3 eV (5.1 on average) were 15% off, and 95% had the right sign. So rev-vdW-DF2 missed our pass mark (0.5 eV and 15%). For 3 that burn two precursors' ligands, the mean absolute error was 5.53 eV (8.9% of the mean size) in rev-vdW-DF2, 4.46 (7.1%) in r²SCAN+rVV10, 5.67 (9.1%) in optB88-vdW and 4.88 (7.8%) in RPBE. So rev-vdW-DF2 missed our pass mark (the same).", "Against 15 barriers of small molecules on Ru, Rh, Ir and NiAl, derived from measurements (three are those of functionals that match molecular beams, one of them RPBE), the mean absolute error was 0.41 eV (46% of the mean size) in rev-vdW-DF2, 0.50 (55%) in r²SCAN+rVV10, 0.35 (39%) in optB88-vdW and 0.16 (18%) in RPBE. On average rev-vdW-DF2 put the 7 from the gas 0.56 eV (77%) too low, the 5 splittings on the surface 0.29 eV (31%) too low and the 3 recombinations 0.28 eV (22%) too high. In rev-vdW-DF2, 29 differences between them of over 0.2 eV (0.87 on average) were 58% off, and 86% had the right sign. So rev-vdW-DF2 missed our pass mark (0.2 eV and 25%, with differences under 50% off and 85% right in sign). RPBE met it. Trends between faces are barely tested. No measured case had a halogen, a precursor or a large ligand, or was on Mo or a silicide.", "Against 9 binding energies of H, O and small molecules on Ru, Rh and Ir, derived from measurements, the mean absolute error was 0.33 eV (29% of the mean size) in rev-vdW-DF2, 0.49 (43%) in r²SCAN+rVV10, 0.33 (29%) in optB88-vdW and 0.29 (25%) in RPBE. In rev-vdW-DF2, all of them were too strong. RPBE's error is mostly that of NH₃ and two alkanes, which it binds too weakly or not at all. In rev-vdW-DF2, 7 differences between them of over 0.2 eV (0.61 on average) were 25% off, and 100% had the right sign. So rev-vdW-DF2 missed our pass mark (0.2 eV and 25%, with differences under 50% off and 85% right in sign). Trends between faces are barely tested. No measured case had a halogen, a precursor or a large ligand, or was on Mo or a compound."], "this_network": {"fragments": 66, "steps": {"with a saddle": 86, "with no saddle on their lowest proposed path": 6, "with an estimated top": 8, "dropped, since a fragment of theirs falls apart by itself": 7}, "layers": 15}, "how_steps_are_given": "Each functional's list is the reaction energy and the barrier (electronic, in eV), and log10 of the rate constant per second at 200, 300 and 400 °C. All are for the bare face, and count from reactants that lie apart, so crowding changes them. A rate is the constant times each reactant's coverage, and a landing's is for one site at its dose's pressure. The bonds and the prefactor are rev-vdW-DF2's, and the prefactor goes with the electronic barrier at 300 °C. The lists of fastest steps rank only scissions, chosen transfers and desorption, and not additions or most other reverse steps, which may be faster.", "cycle": {"simulation": "rev-vdW-DF2's at 250 °C", "outcome": "self-limited growth", "its last cycle's balance for each Ru atom, to two figures, without traces but with side reactions, which an endless supply of gas can make huge": "0.4 [RuCl2(CO)3]2(g) + 0.21 RuCl2(CO)3(g) + 0.44 Si2H6(g) → Ru(s) + 0.17 SiCl4(g) + 0.049 SiHCl3(g) + 0.53 SiCl2(g) + 3 CO(g) + 1.1 H2(g) + 0.048 SiH4(g)", "doubt": "For its gases to leave at 250 °C, the model's crowding has to weaken their binding: SiCl2's by at least 1.4 eV. On a real face they may stay, or react in another way.", "route": "One closed route along that cycle's net flows, for one unit of Ru. Others run beside it, so its net reaction needn't be the balance.", "net": {"reaction": "1/2 [RuCl2(CO)3]2(g) + 1/2 Si2H6(g) → Ru(s) + SiCl2(g) + 3 CO(g) + 3/2 H2(g)", "electronic energy, and free energy at 200, 300 and 400 °C with each gas at 1 bar, in eV": {"rev-vdW-DF2": [2.91, -0.43, -1.06, -1.69], "r²SCAN+rVV10": [3.5, 0.16, -0.47, -1.09], "optB88-vdW": [2.95, -0.39, -1.02, -1.65], "RPBE": [2.5, -0.85, -1.48, -2.1]}, "agreement": "The functionals agree on the sign at 300 °C, where they differ by up to 1.01 eV, or 100% of its mean size.", "by_other_methods": {"about": "Enthalpy at 298 K, partly from measurement. The gases and the solid's free atoms are in each method, in Gaussians, with rev-vdW-DF2's vibrations. The atoms condense by their elements' measured enthalpies of sublimation (CRC Handbook, 2000), and a compound forms from its elements in rev-vdW-DF2. It has no spin–orbit coupling, whose lowering of a heavy atom would put deposition further downhill. No rate or simulation uses it. Against the tabulated enthalpies of 12 reductions of gaseous halides and oxides by H₂, the mean absolute error was 0.46 eV (20% of the mean size) in ωB97M-V, 0.55 (23%) in ωB97M(2) and 0.35 (15%) in CCSD(T). So ωB97M-V missed our pass mark (0.5 eV and 15%). On the 26 reactions by which the slabs' methods were checked, the mean absolute error was 0.72 eV (21% of the mean size) in ωB97M-V, 0.85 (25%) in ωB97M(2) and 0.32 (9.4%) in CCSD(T). On the 3 that burn ligands, the mean absolute error was 1.68 eV (2.7% of the mean size) in ωB97M-V, 1.68 (2.7%) in ωB97M(2) and 0.32 (2.1%) in CCSD(T) (on the 1 that gave a value). No scored case had Rh or Ir.", "enthalpy_at_25_°C_eV": {"CCSD(T)": 1.99, "ωB97M-V": 1.51, "ωB97M(2)": 2.38}}}, "doses": [{"dose": "[RuCl2(CO)3]2", "sum": "1/2 [RuCl2(CO)3]2(g) + Si* → Ru(s) + SiCl2(g) + 3 CO(g)", "steps": [{"step": "[RuCl2(CO)3]2(g) → 2 RuCl2(CO)3*", "times": "1/2", "rev-vdW-DF2": [-7.79, 0.0, 3.6, 3.4, 2.5], "r²SCAN+rVV10": [-8.65, 0.0, 3.6, 3.5, 3.3], "optB88-vdW": [-7.53, 0.0, 3.6, 3.5, 2.9], "RPBE": [-4.23, 0.0, 0.7, -1.3, -2.7]}, {"step": "RuCl2(CO)3* → RuCl2(CO)2* + CO*", "note": "In DFT further bonds parted beyond its top.", "rev-vdW-DF2": [-0.64, 0.2, 10.5, 10.9, 11.1], "r²SCAN+rVV10": [-0.75, 0.15, 11.0, 11.3, 11.5], "optB88-vdW": [-0.64, 0.2, 10.5, 10.9, 11.1], "RPBE": [-0.65, 0.19, 10.6, 11.0, 11.2], "bonds_at_the_saddle": "Ru–C 3.13 Å", "log10_prefactor": 12.7}, {"step": "RuCl2(CO)2* → RuCl2(CO)* + CO*", "rev-vdW-DF2": [0.32, 0.51, 8.2, 9.2, 9.8], "r²SCAN+rVV10": [0.33, 0.54, 7.9, 8.9, 9.6], "optB88-vdW": [0.36, 0.52, 8.2, 9.1, 9.8], "RPBE": [0.26, 0.52, 8.1, 9.1, 9.7], "bonds_at_the_saddle": "Ru–C 3.18 Å", "log10_prefactor": 13.7}, {"step": "RuCl2(CO)* → RuCl2* + CO*", "rev-vdW-DF2": [-0.4, 0.15, 11.1, 11.4, 11.7], "r²SCAN+rVV10": [-0.45, 0.12, 11.4, 11.7, 11.9], "optB88-vdW": [-0.48, 0.1, 11.7, 11.9, 12.1], "RPBE": [-0.68, 0.0, 12.7, 12.7, 12.8], "bonds_at_the_saddle": "Ru–C 2.41 Å", "log10_prefactor": 12.7}, {"step": "RuCl2* → RuCl* + Cl*", "rev-vdW-DF2": [-0.32, 0.3, 9.5, 10.0, 10.4], "r²SCAN+rVV10": [-0.29, 0.32, 9.3, 9.9, 10.3], "optB88-vdW": [-0.29, 0.33, 9.2, 9.8, 10.2], "RPBE": [-0.48, 0.38, 8.6, 9.3, 9.8], "bonds_at_the_saddle": "Ru–Cl 3.02 Å", "log10_prefactor": 12.7}, {"step": "RuCl* → Ru* + Cl*", "rev-vdW-DF2": [-0.14, 0.43, 7.8, 8.6, 9.1], "r²SCAN+rVV10": [-0.18, 0.39, 8.2, 8.9, 9.4], "optB88-vdW": [-0.07, 0.47, 7.3, 8.2, 8.8], "RPBE": [0.21, 0.77, 4.1, 5.5, 6.5], "bonds_at_the_saddle": "Ru–Cl 2.69 Å", "log10_prefactor": 12.3}, {"step": "CO* → CO(g)", "times": "3", "rev-vdW-DF2": [2.03, 2.03, -5.3, -1.7, 0.8], "r²SCAN+rVV10": [2.22, 2.22, -7.3, -3.4, -0.6], "optB88-vdW": [1.99, 1.99, -4.8, -1.3, 1.1], "RPBE": [1.65, 1.65, -1.2, 1.7, 3.7], "log10_prefactor": 16.2}, {"step": "Cl* + Si* → SiCl*", "rev-vdW-DF2": [0.36, 0.82, 4.5, 6.0, 7.1], "r²SCAN+rVV10": [0.42, 0.92, 3.4, 5.1, 6.3], "optB88-vdW": [0.31, 0.78, 4.9, 6.3, 7.3], "RPBE": [-0.06, 0.7, 5.8, 7.0, 8.0], "bonds_at_the_saddle": "Si–Cl 2.53 Å", "log10_prefactor": 13.2}, {"step": "SiCl* + Cl* → SiCl2*", "rev-vdW-DF2": [0.84, 0.92, 3.1, 4.8, 6.1], "r²SCAN+rVV10": [0.92, 1.0, 2.3, 4.2, 5.5], "optB88-vdW": [0.77, 0.87, 3.7, 5.3, 6.4], "RPBE": [0.71, 0.83, 4.1, 5.6, 6.7], "bonds_at_the_saddle": "Cl–Si 2.55 Å", "log10_prefactor": 13.0}, {"step": "SiCl2* → SiCl2(g)", "rev-vdW-DF2": [3.36, 3.36, -17.9, -11.9, -7.7], "r²SCAN+rVV10": [3.9, 3.9, -23.8, -16.7, -11.8], "optB88-vdW": [3.27, 3.27, -17.0, -11.1, -7.0], "RPBE": [2.49, 2.49, -8.7, -4.3, -1.3], "log10_prefactor": 17.6}, {"step": "Ru* → Ru(s)", "reaction_energy_eV": {"rev-vdW-DF2": -1.34, "r²SCAN+rVV10": -1.37, "optB88-vdW": -1.26, "RPBE": -1.24}}]}, {"dose": "Si2H6", "sum": "1/2 Si2H6(g) → 3/2 H2(g) + Si*", "steps": [{"step": "Si2H6(g) → SiH2* + SiH* + 3 H*", "times": "1/2", "note": "No minimum was found for Si2H6*, whose pieces stand for it.", "rev-vdW-DF2": [-5.73, 0.0, 5.0, 5.0, 4.9], "r²SCAN+rVV10": [-6.46, 0.0, 5.0, 5.0, 4.9], "optB88-vdW": [-5.25, 0.0, 5.0, 5.0, 4.9], "RPBE": [-4.35, 0.0, 5.0, 5.0, 4.9]}, {"step": "SiH2* → SiH* + H*", "times": "1/2", "rev-vdW-DF2": [-0.13, 0.01, 13.0, 13.1, 13.1], "r²SCAN+rVV10": [-0.11, 0.02, 13.0, 13.1, 13.1], "optB88-vdW": [-0.11, 0.02, 13.0, 13.1, 13.1], "RPBE": [-0.09, 0.03, 13.0, 13.1, 13.1], "bonds_at_the_saddle": "Si–H 2.31 Å", "log10_prefactor": 13.2}, {"step": "SiH* → Si* + H*", "rev-vdW-DF2": [-0.24, 0.1, 12.5, 12.6, 12.7], "r²SCAN+rVV10": [-0.25, 0.11, 12.4, 12.5, 12.6], "optB88-vdW": [-0.18, 0.14, 12.0, 12.2, 12.4], "RPBE": [-0.11, 0.19, 11.5, 11.8, 12.0], "bonds_at_the_saddle": "Si–H 2.09 Å", "log10_prefactor": 13.5}, {"step": "2 H* → H2*, with no saddle by assumption", "times": "3/2", "note": "Many starts of H2* fell apart as they relaxed on the learned potential PET-MAD, so the simulation lets it split and rejoin with no saddle, beside any path that has one. DFT didn't test that.", "reaction_energy_eV": {"rev-vdW-DF2": 0.71, "r²SCAN+rVV10": 0.77, "optB88-vdW": 0.67, "RPBE": 0.66}}, {"step": "H2* → H2(g)", "times": "3/2", "rev-vdW-DF2": [0.52, 0.52, 9.1, 9.9, 10.5], "r²SCAN+rVV10": [0.69, 0.69, 7.3, 8.5, 9.3], "optB88-vdW": [0.44, 0.44, 9.9, 10.6, 11.1], "RPBE": [0.28, 0.28, 11.6, 12.0, 12.3], "log10_prefactor": 14.5}]}]}, "competing_reactions": {"fastest_steps_of_each_reactant_and_ligand": {"RuCl2(CO)3*": [{"step": "RuCl2(CO)3* → RuCl(CO)3* + Cl*", "note": "In DFT further bonds parted beyond its top.", "rev-vdW-DF2": [-0.9, 0.03, 12.0, 12.1, 12.1], "r²SCAN+rVV10": [-1.03, 0.02, 12.1, 12.1, 12.1], "optB88-vdW": [-0.8, 0.03, 12.0, 12.0, 12.1], "RPBE": [-0.64, 0.01, 12.2, 12.2, 12.2], "bonds_at_the_saddle": "Ru–Cl 3.18 Å", "log10_prefactor": 12.3}, {"step": "RuCl2(CO)3* → RuCl2(CO)2* + CO*", "values": "as above"}, {"step": "RuCl2(CO)3* + Si* → RuCl(CO)3* + SiCl*", "note": "Its top isn't a converged saddle, but is held where a learned potential's was. In DFT further bonds parted beyond its top.", "rev-vdW-DF2": [-0.53, 0.56, 6.2, 7.2, 7.9], "r²SCAN+rVV10": [-0.61, 0.51, 6.7, 7.6, 8.3], "optB88-vdW": [-0.48, 0.61, 5.6, 6.7, 7.5], "RPBE": [-0.7, 0.65, 5.2, 6.4, 7.2], "log10_prefactor": 12.1}, {"step": "RuCl2(CO)3* → RuCl2(CO)3(g)", "rev-vdW-DF2": [4.84, 4.84, -33.4, -24.5, -18.3], "r²SCAN+rVV10": [5.38, 5.38, -39.2, -29.3, -22.4], "optB88-vdW": [4.75, 4.75, -32.5, -23.7, -17.6], "RPBE": [2.7, 2.7, -10.6, -5.7, -2.3], "log10_prefactor": 18.0}], "CO*": [{"step": "CO* → CO(g)", "values": "as above"}, {"step": "CO* → C* + O*", "rev-vdW-DF2": [-0.25, 2.03, -8.7, -5.1, -2.5], "r²SCAN+rVV10": [-0.44, 2.07, -9.1, -5.4, -2.8], "optB88-vdW": [-0.18, 2.13, -9.8, -5.9, -3.2], "RPBE": [0.21, 2.42, -12.9, -8.5, -5.4], "bonds_at_the_saddle": "C–O 1.77 Å", "log10_prefactor": 12.8}]}, "the_precursor_alone": {"about": "One dose and purge of the precursor on the clean face at 400 °C, in rev-vdW-DF2's simulation.", "gases_given_off_less_taken_up_per_nm2": {"CO(g)": 67, "RuCl2(CO)3(g)": -22, "Cl2(g)": 18, "[RuCl2(CO)3]2(g)": -0.29, "RuCl3(g)": 0.028}, "left_on_each_nm2": {"Cl*": 7.8}, "doubt": "For its gases to leave at 400 °C, the model's crowding has to weaken their binding: Cl2's by at least 2.9 eV. On a real face they may stay, or react in another way.", "one_of_its_routes": "RuCl2(CO)3(g) → Ru(s) + Cl2(g) + 3 CO(g)", "steps": [{"step": "RuCl2(CO)3(g) → RuCl2(CO)3*", "rev-vdW-DF2": [-4.84, 0.0, 1.3, 2.9, 3.6], "r²SCAN+rVV10": [-5.38, 0.0, 0.2, 2.0, 3.1], "optB88-vdW": [-4.75, 0.0, 0.9, 2.5, 3.5], "RPBE": [-2.7, 0.0, 3.7, 3.7, 3.6]}, {"step": "RuCl2(CO)3* → RuCl2(CO)2* + CO*", "values": "as above"}, {"step": "RuCl2(CO)2* → RuCl2(CO)* + CO*", "values": "as above"}, {"step": "RuCl2(CO)* → RuCl2* + CO*", "values": "as above"}, {"step": "RuCl2* → RuCl* + Cl*", "values": "as above"}, {"step": "RuCl* → Ru* + Cl*", "values": "as above"}, {"step": "CO* → CO(g)", "times": "3", "values": "as above"}, {"step": "2 Cl* → Cl2(g)", "note": "No minimum was found for Cl2*, whose pieces stand for it.", "rev-vdW-DF2": [5.22, 5.22, -38.9, -29.4, -22.7], "r²SCAN+rVV10": [5.78, 5.78, -44.9, -34.3, -26.9], "optB88-vdW": [5.14, 5.14, -38.1, -28.7, -22.1], "RPBE": [4.19, 4.19, -28.0, -20.4, -15.0], "log10_prefactor": 16.5}, {"step": "Ru* → Ru(s)", "values": "as above"}]}, "by_thermodynamics": {"about": "Each reactant's most favourable overall reaction by itself or with the film, whatever its rate, among the calculated solids and this network's gases, by rev-vdW-DF2's free energy at 300 °C.", "[RuCl2(CO)3]2": {"reaction": "[RuCl2(CO)3]2(g) → 2 Ru(s) + 3 C(s) + 3 CO2(g) + 2 Cl2(g)", "electronic energy, and free energy at 200, 300 and 400 °C with each gas at 1 bar, in eV": {"rev-vdW-DF2": [2.17, -0.09, -0.54, -0.97], "r²SCAN+rVV10": [2.83, 0.57, 0.13, -0.3], "optB88-vdW": [2.59, 0.33, -0.11, -0.54], "RPBE": [2.49, 0.23, -0.21, -0.65]}, "agreement": "The functionals disagree on the sign at 300 °C, where they differ by up to 0.67 eV, or 271% of its mean size."}, "Si2H6": {"reaction": "2 Ru(s) + Si2H6(g) → 2 RuSi(s) + 3 H2(g)", "electronic energy, and free energy at 200, 300 and 400 °C with each gas at 1 bar, in eV": {"rev-vdW-DF2": [-2.89, -3.89, -4.07, -4.26], "r²SCAN+rVV10": [-3.13, -4.13, -4.31, -4.5], "optB88-vdW": [-2.43, -3.43, -3.61, -3.8], "RPBE": [-2.54, -3.54, -3.72, -3.91]}, "agreement": "The functionals agree on the sign at 300 °C, where they differ by up to 0.70 eV, or 18% of its mean size."}}, "decomposition_in_the_gas": {"method": "Single points in Gaussian bases in our DFT code, on PBE0-D3(BJ) structures, for the single steps that a search with the learned potential OrbMol-v2 found likeliest. Saddles have transition-state theory's rates, and bonds that break without one a ceiling, from rejoining at every collision. The rates are for 10 Pa of the vapour in 100 Pa of N2, and are forward ones alone, so less is lost where the products rejoin. Surfaces, chains and routes of several steps aren't counted, and can be far faster. Against 5 measured rates of silanes' and aluminium alkyls' eliminations at high pressure, the rates were off by a mean factor of 18.1 in ωB97M-V, 19.8 in PBE0-D3(BJ) and 86.0 in r²SCAN-D4. As free-energy barriers, in ωB97M-V, 8 differences between them of over 0.2 eV (0.68 on average) were 29% off, and 100% had the right sign. So ωB97M-V missed our pass mark (tenfold, with differences under 50% off and 85% right in sign). No transition metal's rate was checked, nor the slowing at low pressure. These rates aren't in the simulation.", "[RuCl2(CO)3]2": {"fastest_at_400_°C": "Ru2Cl4(CO)6 → Ru2Cl4(CO)5 + CO", "doubts": ["Some of these results are doubtful; see the notes after them."], "log10 of a ceiling on the calculated channels' forward rate per second at 200, 300 and 400 °C": {"ωB97M-V": [6.9, 6.8, 6.8], "PBE0-D3(BJ)": [6.9, 6.8, 6.4], "r²SCAN-D4": [6.8, 6.8, 6.2], "ωB97M(2)": [6.9, 6.8, 6.8], "CCSD(T)": [6.9, 6.8, 6.8]}, "note": "The rate also counts the bridged molecule's own channels, which fade as it splits, so it can fall with temperature.", "notes_on_the_results": {"doubts": ["The splitting of Ru2Cl4(CO)6 isn't counted as decomposition. In ωB97M-V, under 0.1% of the formula units in 10 Pa are single RuCl2(CO)3 at 100 °C, and 6.03% at 400 °C. The total lacks their reactions with each other, and the oligomers' own channels, but for a neutral ligand's loss."]}}, "Si2H6": {"fastest_at_400_°C": "Si2H6 → SiH4 + SiH2", "doubts": ["Some of these results are doubtful; see the notes after them."], "log10 of the calculated channels' forward rate per second at 200, 300 and 400 °C": {"ωB97M-V": [-7.6, -3.8, -1.2], "PBE0-D3(BJ)": [-9.8, -5.4, -2.5], "r²SCAN-D4": [-9.9, -5.5, -2.6], "ωB97M(2)": [-8.0, -4.1, -1.5], "CCSD(T)": [-8.0, -4.1, -1.5]}, "notes_on_the_results": {"doubts": ["This molecule is one of the check's. At 327 °C and high pressure, ωB97M-V's rate for single molecules is 25 times too fast."]}}}}, "simulated_growth": {"about": "Simulated every 25 °C. Growth is the metal's atoms a nm² in the last cycle, and counts from 0.15. It's unlimited, as in chemical vapour deposition, if it's over 30 or if a dose of the precursor by itself still deposits over a quarter as much after 200 to 1,900 s of it, on the shared steps, which lack any traps or routes that this cycle's add. That deposit may then still be changing, by tenfold or more. What one reactant deposits otherwise is named at about that share, and etching is a net loss of the metal. Such rates assume an endless supply of gas. Self-limited growth needn't be saturated, since the cycle may clear the residues that stop a reactant by itself. A window is where growth is self-limited, the metal's share of the deposit is within 9 at.% of the film's, the precursor doesn't go on depositing with its residues, and no foreign solid is named. One is named only if it's favoured at the end of every dose (in unlimited growth, of the precursor's), among the elements and the incomplete set of compounds, nearly all binary, that were calculated. The face also has to hold over one atom a nm² of each of its foreign elements, even if only in whole ligands, so a solid may be favoured within a window too. Of several, the one that gains most for each of its atoms is named, though another may be more stable. All four functionals put every checked deposition from a halide, a carbonyl or RuO4 too far uphill, by about half of its enthalpy's mean size, so a lack of growth, or etching, may be false even where they agree.", "doubt": "The precursor's carbon has no sink in the model's main runs, so any that stays shuts the face, and limits the growth by assumption. A lack of deposition by the precursor alone, or a window's upper end, is therefore no sign that it's stable. In the other limit, if its carbon can also become graphite with no barrier, which may be too easy, the precursor alone first goes on depositing at 300 °C in rev-vdW-DF2. Only bare C atoms and chains become graphite, so any other fragments can jam the face, and delay that by over 100 K. RuCl3 (which is assumed to be as volatile as RuI3) leaves as fast as its vapour pressure in the model allows at 425 to 475 °C in rev-vdW-DF2; 375 to 550 °C in r²SCAN+rVV10; 425 to 525 °C in optB88-vdW. That rate is an upper bound, and the pressure can be several powers of ten off, so any etching, onset or end of growth there is unsure. Whether rev-vdW-DF2 has a window rests on which adsorbates are assumed to crowd each other.", "rev-vdW-DF2": {"°C": [100, 150, 200, 250, 300, 350, 400], "Ru in a cycle": [9.3, 13, 23, 23, 23, 25, 40], "Ru from the precursor alone, with no sink for its carbon": [0, 0, 0, 0.019, 0.3, 2.7, 18], "Ru from the precursor alone, if its residues can form solids, and its carbon graphite, with no barrier": [0, 0, 0, 0.019, 0.3, 2.7, 18], "C left in broken ligands by its first dose": [0, 0, 0, 0, 0, 0, 0]}, "r²SCAN+rVV10": {"outcomes": {"50 °C": "no growth of Ru, with solid Ru2Si3 favoured", "75 to 125 °C": "self-limited growth, with solid Ru2Si3 favoured", "150 °C": "self-limited growth", "175 to 200 °C": "self-limited growth, with solid RuSi favoured", "225 °C": "self-limited growth, with solid Ru4Si3 favoured", "250 to 425 °C": "self-limited growth", "450 to 650 °C": "unlimited growth"}, "°C": [100, 150, 200, 250, 300, 350, 400], "Ru in a cycle": [2.3, 15, 15, 20, 26, 25, 25], "Ru from the precursor alone, with no sink for its carbon": [0, 0, 0, 0, 0.011, 0.17, 1.4], "Ru from the precursor alone, if its residues can form solids, and its carbon graphite, with no barrier": [0, 0, 0, 0, 0.011, 0.17, 1.4], "C left in broken ligands by its first dose": [0, 0, 0, 0, 0, 0, 0], "at_50_°C_where_the_cycles_give_no_growth": {"left_on_each_nm2": {"Si*": 16, "H*": 9.8, "CO*": 6.7, "RuCl2(CO)3*": 1.3}, "most_limiting_step": "None was confirmed. Making SiCl* + 3 H* → SiH3Cl(g) ten times faster both ways raises the growth a few cycles later from 0.027 to 0.052, the most of 6 tried that pile up no residue, but that gain fades. Over the last 20 of 200 more cycles the mean growth is 0.035 with that haste, and 0.031 without. No other step was followed so long."}}, "optB88-vdW": {"outcomes": {"50 to 75 °C": "self-limited growth, with solid Ru2Si3 favoured", "100 °C": "self-limited growth, with solid RuSi favoured", "125 to 375 °C": "self-limited growth", "400 to 650 °C": "unlimited growth"}, "°C": [100, 150, 200, 250, 300, 350, 400], "Ru in a cycle": [11, 14, 23, 22, 22, 23, 34], "Ru from the precursor alone, with no sink for its carbon": [0, 0, 0, 0.0072, 0.14, 1.5, 12], "Ru from the precursor alone, if its residues can form solids, and its carbon graphite, with no barrier": [0, 0, 0, 0.0072, 0.14, 1.5, 12], "C left in broken ligands by its first dose": [0, 0, 0, 0, 0, 0, 0]}, "RPBE": {"outcomes": {"50 °C": "self-limited growth, with solid RuSi favoured", "75 °C": "self-limited growth, with solid Ru4Si3 favoured", "100 to 425 °C": "self-limited growth", "450 to 650 °C": "unlimited growth"}, "°C": [100, 150, 200, 250, 300, 350, 400], "Ru in a cycle": [13, 15, 18, 18, 19, 20, 22], "Ru from the precursor alone, with no sink for its carbon": [0, 0, 0, 0, 0.038, 0.3, 1.9], "Ru from the precursor alone, if its residues can form solids, and its carbon graphite, with no barrier": [0, 0, 0, 0, 0.038, 0.3, 1.9], "C left in broken ligands by its first dose": [0, 0, 0, 0, 0, 0, 0]}, "rev-vdW-DF2, if every adsorbate crowds every other": {"50 to 650 °C": "no growth of Ru, with solid Ru2Si3 favoured"}, "rev-vdW-DF2, if a metal atom can join or leave the film with one halogen, as at a kink": {"50 to 100 °C": "self-limited growth, with solid Ru2Si3 favoured", "125 °C": "self-limited growth, with solid RuSi favoured", "150 to 350 °C": "self-limited growth", "375 to 650 °C": "unlimited growth"}}, "one_simulated_cycle": {"about": "Cycle 3 of rev-vdW-DF2's simulation at 250 °C, on each nm². Only the largest amounts are given.", "doses": [{"dose": "[RuCl2(CO)3]2", "gases_given_off_less_taken_up": {"CO(g)": 68, "[RuCl2(CO)3]2(g)": -9.0, "SiCl2(g)": 8.6, "RuCl2(CO)3(g)": -4.8, "SiCl4(g)": 3.8, "Cl2(g)": 0.014}, "left_after_its_purge": {"Cl*": 8.7, "SiCl3*": 3.4}}, {"dose": "Si2H6", "gases_given_off_less_taken_up": {"H2(g)": 25, "Si2H6(g)": -10, "SiCl2(g)": 3.5, "SiHCl3(g)": 1.1, "SiH4(g)": 1.1, "SiH2Cl2(g)": 1.0, "SiH3Cl(g)": 0.81}, "left_after_its_purge": {"Si*": 16, "Cl*": 5.8}}]}, "simulated_window_up_to_400_°C": {"rev-vdW-DF2": "150 to 350 °C", "r²SCAN+rVV10": "150 and 250 to 400 °C", "optB88-vdW": "125 to 375 °C", "RPBE": "100 to 400 °C", "agreement": "All have one, and share 150 and 250 to 350 °C.", "rev-vdW-DF2, if every adsorbate crowds every other": "none", "rev-vdW-DF2, if a metal atom can join or leave the film with one halogen, as at a kink": "150 to 350 °C", "what the precursor's own deposition leaves of each window if its carbon can also become graphite with no barrier": {"rev-vdW-DF2": "150 to 350 °C", "r²SCAN+rVV10": "150 and 250 to 400 °C", "optB88-vdW": "125 to 375 °C", "RPBE": "100 to 400 °C"}, "solids_within_a_cycle": "At 250 °C rev-vdW-DF2 favours solid Ru2Si3 after Si2H6, by 1.09 eV an atom. The model keeps such atoms on top, for another dose to remove, so a real film may be less pure, or that solid.", "self-limited growth, without the window's other conditions": {"rev-vdW-DF2": "50 to 350 °C", "r²SCAN+rVV10": "75 to 400 °C", "optB88-vdW": "50 to 375 °C", "RPBE": "50 to 400 °C"}}}